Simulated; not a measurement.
{"series": "Fluorite oxides with 1 Ge on cation sites and 1 Ti on cation sites, in a cell of 32 formula units, stress-free", "what_changes": "the host", "about": "These values are gathered from the members' own records, and the series may have further members that aren't given here. A pair of members is compared in the methods that have both. The methods disagree on it if two put it in opposite orders, each by more than any stated margin, and it's otherwise too close to tell if one is within that margin. Signs are counted likewise. A percentage is null where the mean size is within the margin. Agreement between methods doesn't show that they're right.", "quantities": [{"quantity": "the monoclinic (P2₁/c) phase's energy over the polar phase's, in meV per formula unit", "methods_and_checks": ["DFT, from structures that the learned potential PET-MAD proposed. Each semilocal functional has its own relaxations, and any other method is a single point on those of r²SCAN+rVV10. The nearest checks against measurements follow, for r²SCAN+rVV10. The tetragonal phase's energy over the monoclinic's at 0 K, against the heats of that change in hot HfO2 and ZrO2: 28% too high on 2 values (mark 30%); the change is 98% off. This missed our marks. Whether the dopants with which one lab found a high remanent polarisation (Y, La, Sr, Ba, Nd, Sm and Er) favour polar over monoclinic HfO2, at 6.25%, more than those with a low one (Al, Ga, In, Mg, Co and Ni): 42 of 42 pairs go the right way. This met our marks. The order within either group wasn't tested. Which way HfO2's phases move with more Y, Sr, Ba, Mg or Ce, against experiment: 5 of 6 go the right way. This met our marks. The wrong one is Mg's."], "members": [{"member": "Hf0.5Zr0.5O2", "r²SCAN+rVV10": -38.1, "r²SCAN": -53.6, "PBEsol": -55.8, "LDA": -44.7, "HSE06": -64.7}, {"member": "ZrO2", "r²SCAN+rVV10": -32.6, "r²SCAN": -47.3, "PBEsol": -51.2, "LDA": -39.7, "HSE06": -59.7}], "agreement": {"margin": 2.0, "all methods": {"on_each_member's_sign": {"agree": 2, "disagree": 0}, "on_each_pair's_order": {"agree": 1, "disagree": 0}}, "r²SCAN against r²SCAN+rVV10": {"on_each_member's_sign": {"agree": 2, "disagree": 0}, "on_each_pair's_order": {"agree": 1, "disagree": 0}, "mean_difference": -15.1, "mean_absolute_difference_as_percent_of_the_mean_size": 42.7, "mean_absolute_difference_in_changes_between_members_as_percent_of_their_mean_size": 14.5}, "PBEsol against r²SCAN+rVV10": {"on_each_member's_sign": {"agree": 2, "disagree": 0}, "on_each_pair's_order": {"agree": 1, "disagree": 0}, "mean_difference": -18.1, "mean_absolute_difference_as_percent_of_the_mean_size": 51.3, "mean_absolute_difference_in_changes_between_members_as_percent_of_their_mean_size": 16.4}, "LDA against r²SCAN+rVV10": {"on_each_member's_sign": {"agree": 2, "disagree": 0}, "on_each_pair's_order": {"agree": 1, "disagree": 0}, "mean_difference": -6.85, "mean_absolute_difference_as_percent_of_the_mean_size": 19.4, "mean_absolute_difference_in_changes_between_members_as_percent_of_their_mean_size": 9.1}, "HSE06 against r²SCAN+rVV10": {"on_each_member's_sign": {"agree": 2, "disagree": 0}, "on_each_pair's_order": {"agree": 1, "disagree": 0}, "mean_difference": -26.9, "mean_absolute_difference_as_percent_of_the_mean_size": 76.0, "mean_absolute_difference_in_changes_between_members_as_percent_of_their_mean_size": 9.1}}}, {"quantity": "the tetragonal (P4₂/nmc) phase's energy over the polar phase's, in meV per formula unit", "methods_and_checks": ["DFT, from structures that the learned potential PET-MAD proposed. Each semilocal functional has its own relaxations, and any other method is a single point on those of r²SCAN+rVV10. The nearest checks against measurements follow, for r²SCAN+rVV10. The tetragonal phase's energy over the monoclinic's at 0 K, against the heats of that change in hot HfO2 and ZrO2: 28% too high on 2 values (mark 30%); the change is 98% off. This missed our marks. Whether the dopants with which one lab found a high remanent polarisation (Y, La, Sr, Ba, Nd, Sm and Er) favour polar over monoclinic HfO2, at 6.25%, more than those with a low one (Al, Ga, In, Mg, Co and Ni): 42 of 42 pairs go the right way. This met our marks. The order within either group wasn't tested. Which way HfO2's phases move with more Y, Sr, Ba, Mg or Ce, against experiment: 5 of 6 go the right way. This met our marks. The wrong one is Mg's."], "members": [{"member": "Hf0.5Zr0.5O2", "r²SCAN+rVV10": 19.1, "r²SCAN": 20.1, "PBEsol": 20.4, "LDA": 11.0, "HSE06": 17.5}, {"member": "ZrO2", "r²SCAN+rVV10": -3.7, "r²SCAN": -0.1, "PBEsol": -0.5, "LDA": -15.7, "HSE06": 1.3}], "agreement": {"margin": 2.0, "all methods": {"on_each_member's_sign": {"agree": 1, "disagree": 0, "too_close_to_tell": 1}, "on_each_pair's_order": {"agree": 1, "disagree": 0}}, "r²SCAN against r²SCAN+rVV10": {"on_each_member's_sign": {"agree": 1, "disagree": 0, "too_close_to_tell": 1}, "on_each_pair's_order": {"agree": 1, "disagree": 0}, "mean_difference": 2.3, "mean_absolute_difference_as_percent_of_the_mean_size": 20.2, "mean_absolute_difference_in_changes_between_members_as_percent_of_their_mean_size": 11.4}, "PBEsol against r²SCAN+rVV10": {"on_each_member's_sign": {"agree": 1, "disagree": 0, "too_close_to_tell": 1}, "on_each_pair's_order": {"agree": 1, "disagree": 0}, "mean_difference": 2.25, "mean_absolute_difference_as_percent_of_the_mean_size": 19.7, "mean_absolute_difference_in_changes_between_members_as_percent_of_their_mean_size": 8.3}, "LDA against r²SCAN+rVV10": {"on_each_member's_sign": {"agree": 2, "disagree": 0}, "on_each_pair's_order": {"agree": 1, "disagree": 0}, "mean_difference": -10.1, "mean_absolute_difference_as_percent_of_the_mean_size": 88.2, "mean_absolute_difference_in_changes_between_members_as_percent_of_their_mean_size": 17.1}, "HSE06 against r²SCAN+rVV10": {"on_each_member's_sign": {"agree": 1, "disagree": 0, "too_close_to_tell": 1}, "on_each_pair's_order": {"agree": 1, "disagree": 0}, "mean_difference": 1.7, "mean_absolute_difference_as_percent_of_the_mean_size": 28.9, "mean_absolute_difference_in_changes_between_members_as_percent_of_their_mean_size": 28.9}}}, {"quantity": "the polar phase's gap, in eV", "methods_and_checks": ["DFT, from structures that the learned potential PET-MAD proposed. Each semilocal functional has its own relaxations, and any other method is a single point on those of r²SCAN+rVV10. The gap counts a defect's level. The nearest checks against measurements follow. The HSE06 gap, against a film of Hf0.5Zr0.5O2: 6% too high on 1 value (mark 10%). This met our marks."], "members": [{"member": "Hf0.5Zr0.5O2", "r²SCAN+rVV10": 3.39, "r²SCAN": 3.41, "PBEsol": 3.01, "LDA": 3.01, "HSE06": 4.67}, {"member": "ZrO2", "r²SCAN+rVV10": 3.44, "r²SCAN": 3.47, "PBEsol": 3.03, "LDA": 3.03, "HSE06": 4.7}], "agreement": {"margin": 0.03, "all methods": {"on_each_member's_sign": {"agree": 2, "disagree": 0}, "on_each_pair's_order": {"agree": 0, "disagree": 0, "too_close_to_tell": 1}}, "r²SCAN against r²SCAN+rVV10": {"on_each_member's_sign": {"agree": 2, "disagree": 0}, "on_each_pair's_order": {"agree": 1, "disagree": 0}, "mean_difference": 0.025, "mean_absolute_difference_as_percent_of_the_mean_size": 0.7, "mean_absolute_difference_in_changes_between_members_as_percent_of_their_mean_size": 20.0}, "PBEsol against r²SCAN+rVV10": {"on_each_member's_sign": {"agree": 2, "disagree": 0}, "on_each_pair's_order": {"agree": 0, "disagree": 0, "too_close_to_tell": 1}, "mean_difference": -0.395, "mean_absolute_difference_as_percent_of_the_mean_size": 11.6, "mean_absolute_difference_in_changes_between_members_as_percent_of_their_mean_size": 60.0}, "LDA against r²SCAN+rVV10": {"on_each_member's_sign": {"agree": 2, "disagree": 0}, "on_each_pair's_order": {"agree": 0, "disagree": 0, "too_close_to_tell": 1}, "mean_difference": -0.395, "mean_absolute_difference_as_percent_of_the_mean_size": 11.6, "mean_absolute_difference_in_changes_between_members_as_percent_of_their_mean_size": 60.0}, "HSE06 against r²SCAN+rVV10": {"on_each_member's_sign": {"agree": 2, "disagree": 0}, "on_each_pair's_order": {"agree": 0, "disagree": 0, "too_close_to_tell": 1}, "mean_difference": 1.27, "mean_absolute_difference_as_percent_of_the_mean_size": 37.2, "mean_absolute_difference_in_changes_between_members_as_percent_of_their_mean_size": 40.0}}}, {"quantity": "the barrier to uniform reversal by the tetragonal structure, in meV per formula unit", "methods_and_checks": ["DFT, from structures that the learned potential PET-MAD proposed. Each semilocal functional has its own relaxations, and any other method is a single point on those of r²SCAN+rVV10. A barrier is its top over the starting state, so it leaves out the larger climb from any lower structure on the way. Barriers have no measured values. The nearest checks against measurements follow, for r²SCAN+rVV10. The steepest slope of a uniform reversal's energy against its polarisation, on the route where it's least, against the coercive fields along c of (111) HfO2 films with Ce, Y or Zr: 7.7 times as large on 5 values (mark 50%). This missed our marks. Films switch by nuclei and moving walls."], "members": [{"member": "Hf0.5Zr0.5O2", "r²SCAN+rVV10": 39.4, "r²SCAN": 37.7, "PBEsol": 39.4, "LDA": 40.4, "HSE06": 34.8}, {"member": "ZrO2", "r²SCAN+rVV10": 26.1, "r²SCAN": 24.7, "PBEsol": 27.4, "LDA": 28.2, "HSE06": 24.1}], "agreement": {"margin": 2.0, "all methods": {"on_each_member's_sign": {"agree": 2, "disagree": 0}, "on_each_pair's_order": {"agree": 1, "disagree": 0}}, "r²SCAN against r²SCAN+rVV10": {"on_each_member's_sign": {"agree": 2, "disagree": 0}, "on_each_pair's_order": {"agree": 1, "disagree": 0}, "mean_difference": -1.55, "mean_absolute_difference_as_percent_of_the_mean_size": 4.7, "mean_absolute_difference_in_changes_between_members_as_percent_of_their_mean_size": 2.3}, "PBEsol against r²SCAN+rVV10": {"on_each_member's_sign": {"agree": 2, "disagree": 0}, "on_each_pair's_order": {"agree": 1, "disagree": 0}, "mean_difference": 0.65, "mean_absolute_difference_as_percent_of_the_mean_size": 2.0, "mean_absolute_difference_in_changes_between_members_as_percent_of_their_mean_size": 9.8}, "LDA against r²SCAN+rVV10": {"on_each_member's_sign": {"agree": 2, "disagree": 0}, "on_each_pair's_order": {"agree": 1, "disagree": 0}, "mean_difference": 1.55, "mean_absolute_difference_as_percent_of_the_mean_size": 4.7, "mean_absolute_difference_in_changes_between_members_as_percent_of_their_mean_size": 8.3}, "HSE06 against r²SCAN+rVV10": {"on_each_member's_sign": {"agree": 2, "disagree": 0}, "on_each_pair's_order": {"agree": 1, "disagree": 0}, "mean_difference": -3.3, "mean_absolute_difference_as_percent_of_the_mean_size": 10.1, "mean_absolute_difference_in_changes_between_members_as_percent_of_their_mean_size": 19.5}}}, {"quantity": "the barrier to uniform reversal across the cation planes, in meV per formula unit", "methods_and_checks": ["DFT, from structures that the learned potential PET-MAD proposed. Each semilocal functional has its own relaxations, and any other method is a single point on those of r²SCAN+rVV10. A barrier is its top over the starting state, so it leaves out the larger climb from any lower structure on the way. Barriers have no measured values. The nearest checks against measurements follow, for r²SCAN+rVV10. The steepest slope of a uniform reversal's energy against its polarisation, on the route where it's least, against the coercive fields along c of (111) HfO2 films with Ce, Y or Zr: 7.7 times as large on 5 values (mark 50%). This missed our marks. Films switch by nuclei and moving walls."], "members": [{"member": "Hf0.5Zr0.5O2", "r²SCAN+rVV10": 145.3, "r²SCAN": 161.1, "PBEsol": 146.4, "LDA": 140.3, "HSE06": 180.2}, {"member": "ZrO2", "r²SCAN+rVV10": 129.6, "r²SCAN": 145.7, "PBEsol": 131.7, "LDA": 124.9, "HSE06": 167.1}], "agreement": {"margin": 2.0, "all methods": {"on_each_member's_sign": {"agree": 2, "disagree": 0}, "on_each_pair's_order": {"agree": 1, "disagree": 0}}, "r²SCAN against r²SCAN+rVV10": {"on_each_member's_sign": {"agree": 2, "disagree": 0}, "on_each_pair's_order": {"agree": 1, "disagree": 0}, "mean_difference": 15.9, "mean_absolute_difference_as_percent_of_the_mean_size": 11.6, "mean_absolute_difference_in_changes_between_members_as_percent_of_their_mean_size": 1.9}, "PBEsol against r²SCAN+rVV10": {"on_each_member's_sign": {"agree": 2, "disagree": 0}, "on_each_pair's_order": {"agree": 1, "disagree": 0}, "mean_difference": 1.6, "mean_absolute_difference_as_percent_of_the_mean_size": 1.2, "mean_absolute_difference_in_changes_between_members_as_percent_of_their_mean_size": 6.4}, "LDA against r²SCAN+rVV10": {"on_each_member's_sign": {"agree": 2, "disagree": 0}, "on_each_pair's_order": {"agree": 1, "disagree": 0}, "mean_difference": -4.85, "mean_absolute_difference_as_percent_of_the_mean_size": 3.5, "mean_absolute_difference_in_changes_between_members_as_percent_of_their_mean_size": 1.9}, "HSE06 against r²SCAN+rVV10": {"on_each_member's_sign": {"agree": 2, "disagree": 0}, "on_each_pair's_order": {"agree": 1, "disagree": 0}, "mean_difference": 36.2, "mean_absolute_difference_as_percent_of_the_mean_size": 26.3, "mean_absolute_difference_in_changes_between_members_as_percent_of_their_mean_size": 16.6}}}, {"quantity": "the barrier on the lowest free path found, in meV per formula unit", "methods_and_checks": ["DFT, from structures that the learned potential PET-MAD proposed. Each semilocal functional has its own relaxations, and any other method is a single point on those of r²SCAN+rVV10. A barrier is its top over the starting state, so it leaves out the larger climb from any lower structure on the way. On a free path the rows of atoms needn't reverse in step, so its barrier depends on the cell's size. The main method is r²SCAN+rVV10. The other methods have only the saddle that is highest in the main one. Barriers have no measured values. The nearest checks against measurements follow, for r²SCAN+rVV10. The steepest slope of a uniform reversal's energy against its polarisation, on the route where it's least, against the coercive fields along c of (111) HfO2 films with Ce, Y or Zr: 7.7 times as large on 5 values (mark 50%). This missed our marks. Films switch by nuclei and moving walls."], "members": [{"member": "Hf0.5Zr0.5O2", "note": "Its own record lists a doubt. The free path's top lies at 1.18 eV a cell in PET-MAD and 0.82 in r²SCAN+rVV10, where an atom has moved 0.68 Å from the path. So the search is a poor guide here, and it wasn't tested that this saddle still joins the two states.", "r²SCAN": 23.6, "PBEsol": 27.5, "LDA": 26.8, "HSE06": 21.5}, {"member": "ZrO2", "r²SCAN+rVV10": 11.9, "r²SCAN": 10.3, "PBEsol": 15.2, "LDA": 14.5, "HSE06": 9.5}]}, {"quantity": "the polarisation that reverses by the tetragonal structure, in μC/cm²", "methods_and_checks": ["DFT, from structures that the learned potential PET-MAD proposed. Each semilocal functional has its own relaxations, and any other method is a single point on those of r²SCAN+rVV10. The nearest checks against measurements follow, for r²SCAN+rVV10. The polarisation by the tetragonal route, against spontaneous ones inferred from Y-doped HfO2 films: 12% off on 3 values (mark 20%). This met our marks. That polarisation, against √3 times the remanent one of (111) HfO2 films with Ce, Y or Zr: 2.1 times as large on 5 values (mark 20%); the changes are 46% off; 2 of 2 go the right way. This missed our marks. A remanent value counts only the part of a film that is polar and switches."], "members": [{"member": "Hf0.5Zr0.5O2", "r²SCAN+rVV10": 49.3, "r²SCAN": 46.4, "PBEsol": 50.2, "LDA": 53.3}, {"member": "ZrO2", "r²SCAN+rVV10": 48.1, "r²SCAN": 45.1, "PBEsol": 49.5, "LDA": 52.4}], "agreement": {"margin": 0.3, "all methods": {"on_each_member's_sign": {"agree": 2, "disagree": 0}, "on_each_pair's_order": {"agree": 1, "disagree": 0}}, "r²SCAN against r²SCAN+rVV10": {"on_each_member's_sign": {"agree": 2, "disagree": 0}, "on_each_pair's_order": {"agree": 1, "disagree": 0}, "mean_difference": -2.95, "mean_absolute_difference_as_percent_of_the_mean_size": 6.1, "mean_absolute_difference_in_changes_between_members_as_percent_of_their_mean_size": 8.3}, "PBEsol against r²SCAN+rVV10": {"on_each_member's_sign": {"agree": 2, "disagree": 0}, "on_each_pair's_order": {"agree": 1, "disagree": 0}, "mean_difference": 1.15, "mean_absolute_difference_as_percent_of_the_mean_size": 2.4, "mean_absolute_difference_in_changes_between_members_as_percent_of_their_mean_size": 41.7}, "LDA against r²SCAN+rVV10": {"on_each_member's_sign": {"agree": 2, "disagree": 0}, "on_each_pair's_order": {"agree": 1, "disagree": 0}, "mean_difference": 4.15, "mean_absolute_difference_as_percent_of_the_mean_size": 8.5, "mean_absolute_difference_in_changes_between_members_as_percent_of_their_mean_size": 25.0}}}, {"quantity": "the polarisation that reverses across the cation planes, in μC/cm²", "methods_and_checks": ["DFT, from structures that the learned potential PET-MAD proposed. Each semilocal functional has its own relaxations, and any other method is a single point on those of r²SCAN+rVV10. The nearest checks against measurements follow, for r²SCAN+rVV10. The polarisation by the tetragonal route, against spontaneous ones inferred from Y-doped HfO2 films: 12% off on 3 values (mark 20%). This met our marks. That polarisation, against √3 times the remanent one of (111) HfO2 films with Ce, Y or Zr: 2.1 times as large on 5 values (mark 20%); the changes are 46% off; 2 of 2 go the right way. This missed our marks. A remanent value counts only the part of a film that is polar and switches."], "members": [{"member": "Hf0.5Zr0.5O2", "r²SCAN+rVV10": 72.7, "r²SCAN": 74.6, "PBEsol": 71.9, "LDA": 70.9}, {"member": "ZrO2", "r²SCAN+rVV10": 72.7, "r²SCAN": 74.9, "PBEsol": 71.8, "LDA": 70.9}], "agreement": {"margin": 0.3, "all methods": {"on_each_member's_sign": {"agree": 2, "disagree": 0}, "on_each_pair's_order": {"agree": 0, "disagree": 0, "too_close_to_tell": 1}}, "r²SCAN against r²SCAN+rVV10": {"on_each_member's_sign": {"agree": 2, "disagree": 0}, "on_each_pair's_order": {"agree": 0, "disagree": 0, "too_close_to_tell": 1}, "mean_difference": 2.05, "mean_absolute_difference_as_percent_of_the_mean_size": 2.8, "mean_absolute_difference_in_changes_between_members_as_percent_of_their_mean_size": null}, "PBEsol against r²SCAN+rVV10": {"on_each_member's_sign": {"agree": 2, "disagree": 0}, "on_each_pair's_order": {"agree": 0, "disagree": 0, "too_close_to_tell": 1}, "mean_difference": -0.85, "mean_absolute_difference_as_percent_of_the_mean_size": 1.2, "mean_absolute_difference_in_changes_between_members_as_percent_of_their_mean_size": null}, "LDA against r²SCAN+rVV10": {"on_each_member's_sign": {"agree": 2, "disagree": 0}, "on_each_pair's_order": {"agree": 0, "disagree": 0, "too_close_to_tell": 1}, "mean_difference": -1.8, "mean_absolute_difference_as_percent_of_the_mean_size": 2.5, "mean_absolute_difference_in_changes_between_members_as_percent_of_their_mean_size": null}}}]}